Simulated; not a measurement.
{"material": "amorphous Nb₂O₅", "defect": "W in place of Nb", "method": "These results are calculated by density functional theory, in the hybrid HSE06 unless a key names another functional. The film is modelled by 6 periodic cells, with no surface, which were chosen from 8 for a low energy and a wide gap. First the learned potential PET-MAD-S 1.6 quenched them from the melt at about 60 K/ps, with springs to keep hot anions from pairing. r²SCAN then aged each by keeping whichever of over 100 local disturbances lowered it, and r²SCAN+rVV10 relaxed it to zero stress. Plain r²SCAN then relaxed its atoms once more. Each site is a random Nb atom of a cell. The film only relaxes about the defect, and isn't melted or annealed with it, so an impurity that was there during growth may be bonded otherwise. Our plane-wave PAW DFT code relaxed each charge at fixed volume and spin, first in r²SCAN (500 eV) from distorted starts and from the neighbouring charges' structures, and then in HSE06 (450 eV) from the best of those, at Γ. Spin–orbit coupling and zero-point motion are left out. Charged cells have Kumagai and Oba's correction, and vertical levels that of Gake et al., both in our own code, with the film's dielectric constants from perturbation theory in r²SCAN, at Γ in one to three of its cells. A carrier that is trapped away from the defect gets a point charge of its own, even in a neutral cell. Where such a neutral has one pair and no spin, the defect's point charge is shifted by the dipole of the ions' moves. With a distant carrier the correction is rough, and can be off by more than the error stated below.", "known_error": "In our tests, mostly on vacancies, H and main-group guests in oxides and nitrides, a site's thermodynamic level in HSE06 moved by 0.05 eV in VASP at the same structures (root mean square), by 0.2 in a cell four times as large, and by 0.2 with 60% more starts, which moved a mean of six sites by 0.1. Most hardly moved, and a few by 1 eV or more. Those starts moved HSE06's vertical levels by 0.4 eV, and formation energies in both HSE06 and r²SCAN by 0.2, apart from two sites in Si₃N₄. Where we compared them, HSE06's gaps of such cells lay from about 1.5 eV under measured ones (SiO₂ and AlN) to about 1 over (Nb₂O₅), so whether a level near an edge is in a real film's gap isn't settled.", "check_against_measurements": "In HSE06, eleven vertical levels in amorphous oxides were 0.9 eV from measured absorption, photoemission and detrapping energies (root mean square), which misses our bar of 0.6, though an absorption also has the attraction that these leave out. The error in a change was 1.2 eV, against 2.1 for predicting none. HSE06's thermodynamic levels in two silicate glasses failed against redox potentials in melts: under 80% of pairs were in order, and changes were worse than predicting none. A melt compensates each charge and these cells don't, and the errors follow the defect's charge, by about 1 eV for each unit.", "warnings": ["Some of these results are doubtful; see the notes after them."], "definitions": "A level is the Fermi level at which two relaxed charges are equal in energy, whatever barrier lies between them. A vertical level keeps the atoms of its first charge, and has no attraction between electron and hole. Each method's edges are its own highest filled and lowest empty levels of the same cell with nothing added. They can be tail states, and they and the film's own traps can lie on the miscoordinated atoms that a fast quench leaves. U is the level at which a charge gains an electron less that at which it loses one. It is given only at sites where every carrier is on or beside the defect, and the spin on the W changes in both steps with no bond between anions made or broken, so its mean needn't be the difference of the mean levels. A carrier counts as spread if under about half of it lies in a sphere of 15 atoms' volume. So small a cell can't hold a shallow, hydrogen-like state. A state with no unpaired electron is spin-restricted. Each method has its own state of each charge, which is the lowest that it found before any correction, except that one with a spread carrier has to be 0.7 eV lower to count, and one with a carrier trapped elsewhere 0.5 eV. Charges that weren't tried can be lower, as the film itself can trap further carriers. A bond is any contact within 0.45 Å of the covalent radii's sum that no third atom bridges at over 80°. But two cations, or two anions, that have two N or O neighbours in common count as bonded only if they share a filled orbital near the gap. Formation energies have the Fermi level at the method's own valence edge, and exchange atoms with bcc W and bcc Nb. They leave out what the glass itself gained, where undoing the defect shows a gain. If the W held all the change, its formal valence would be the charge plus 5. An atom's spin or share is that in its Voronoi cell. Where a state lists contacts between the film's cations, two that have an N or O neighbour in common appear only if they share a filled orbital near the gap. A real bond can be missing from that list.", "charges_tried": ["+1", "0", "−1", "−2"], "site": "2 of 6", "place_angstrom": [8.76, 9.0, 11.28], "bonds_of_the_Nb_that_was_there_in_r2scan": "O at 1.81, O at 1.86, O at 2.01, O at 2.03, O at 2.05, O at 2.22 Å", "the_host_cells_atoms_by_number_of_bonds_in_r2scan": {"Nb": {"4": 1, "5": 5, "6": 20, "7": 4}, "O": {"2": 50, "3": 23, "4": 2}}, "structure_before_relaxing_made_from_the_r2scan_host": {"lattice_angstrom": [[11.391, -0.51, 0.042], [-0.488, 11.584, 0.526], [0.043, 0.534, 10.915]], "positions_angstrom": {"Nb1": [5.26, 10.96, 2.83], "Nb2": [1.95, 8.01, 8.81], "Nb3": [6.69, 5.4, 1.23], "Nb4": [4.83, 7.76, 6.17], "Nb5": [0.37, 0.76, 4.22], "Nb6": [-0.12, 10.13, 8.88], "Nb7": [10.24, 8.6, 3.94], "Nb8": [6.65, 6.08, 8.39], "Nb9": [3.52, 9.68, 0.13], "Nb10": [10.43, 5.07, 1.25], "Nb11": [1.67, 3.04, 1.54], "Nb12": [6.79, 10.19, 5.58], "Nb13": [8.67, 8.37, 7.57], "Nb14": [6.38, 10.34, 8.86], "Nb15": [2.92, 10.44, 4.98], "Nb16": [6.58, 2.56, 7.84], "Nb17": [9.64, 4.57, 8.52], "Nb18": [7.45, 6.84, 4.54], "Nb19": [3.63, 2.32, 9.85], "Nb20": [2.87, 5.06, 4.37], "Nb21": [8.82, 2.01, 4.93], "Nb22": [0.56, 8.46, 0.79], "Nb23": [5.5, 2.83, 3.35], "Nb24": [8.36, 11.47, 2.32], "Nb25": [11.1, 1.34, 9.71], "Nb26": [10.67, 5.27, 5.07], "Nb27": [3.59, 5.12, 7.64], "Nb28": [3.33, 1.75, 6.16], "Nb29": [3.07, 6.44, 1.17], "O30": [2.12, 3.67, 3.23], "O31": [10.57, 5.36, 3.07], "O32": [6.5, 6.59, 6.31], "O33": [5.41, 2.52, 9.53], "O34": [3.23, 4.17, 9.18], "O35": [8.13, 2.49, 6.68], "O36": [4.93, 9.71, 1.4], "O37": [3.04, 1.72, 8.12], "O38": [1.25, 2.47, 10.36], "O39": [4.11, 1.92, 4.41], "O40": [6.8, 0.62, 8.24], "O41": [-0.38, 12.03, 8.93], "O42": [7.72, 4.2, 8.6], "O43": [3.11, 11.46, 6.59], "O44": [9.39, 8.85, 9.34], "O45": [6.4, 5.88, 10.19], "O46": [10.06, 7.05, 0.84], "O47": [3.05, 3.86, 6.32], "O48": [1.02, 10.76, 4.89], "O49": [2.6, 4.69, 0.88], "O50": [3.16, 7.76, 10.23], "O51": [10.87, 7.31, 5.12], "O52": [7.07, 10.4, 3.59], "O53": [5.46, 1.19, 2.3], "O54": [9.95, 3.49, 4.77], "O55": [3.2, 8.7, 5.53], "O56": [7.1, 2.83, 4.18], "O57": [0.13, 9.07, 2.55], "O58": [0.27, 8.11, 9.55], "O59": [9.91, 10.48, 4.14], "O60": [1.52, 9.55, 7.83], "O61": [5.31, 2.24, 6.65], "O62": [1.63, 9.46, -0.65], "O63": [8.53, 4.79, 1.21], "O64": [10.33, 0.9, 5.34], "O65": [8.23, 8.64, 5.63], "O66": [2.51, 8.48, 1.42], "O67": [8.92, 9.64, 1.8], "O68": [7.43, 10.2, 10.33], "O69": [8.78, 7.67, 3.35], "O70": [0.76, 1.55, 2.6], "O71": [7.28, 0.09, 0.97], "O72": [0.87, 6.56, 0.96], "O73": [1.09, 5.4, 5.1], "O74": [6.99, 8.11, 8.61], "O75": [4.61, 4.4, 3.96], "O76": [5.0, 10.75, 4.81], "O77": [10.25, 2.72, 8.81], "O78": [8.63, 6.44, 7.97], "O79": [8.7, 5.75, 5.27], "O80": [7.81, 10.2, 7.48], "O81": [2.1, 6.42, 7.87], "O82": [5.89, 3.76, 1.67], "O83": [7.66, 0.34, 5.22], "O84": [1.57, 1.62, 5.44], "O85": [11.38, 3.4, 1.16], "O86": [4.6, 9.93, 9.5], "O87": [5.85, 8.23, 4.63], "O88": [6.75, 5.88, 3.15], "O89": [10.29, 5.29, 10.01], "O90": [3.28, 10.69, 3.16], "O91": [3.26, 12.01, 11.03], "O92": [10.66, 4.99, 7.04], "O93": [3.22, 2.21, 0.83], "O94": [5.49, 4.56, 7.73], "O95": [4.72, 6.9, 8.0], "O96": [9.01, 1.27, 3.03], "O97": [2.77, 6.39, 3.11], "O98": [7.49, 7.8, 11.74], "O99": [4.89, 6.36, 1.27], "O100": [3.78, 6.2, 5.74], "O101": [10.0, 0.47, 0.26], "O102": [10.79, 9.83, 10.94], "O103": [10.41, 9.2, 7.25], "O104": [5.49, 9.49, 6.96], "W105": [8.76, 9.0, 11.28]}}, "gap_in_hse06_ev": 4.24, "gap_in_r2scan_ev": 3.14, "levels": [{"charges": "+1/0", "above_valence_edge_in_hse06_ev": 3.79, "below_conduction_edge_in_hse06_ev": 0.46, "above_valence_edge_in_r2scan_ev": 2.99, "notes_on_hse06": ["Here a carrier lies mainly on the film's atoms beyond the defect's first neighbours at charge 0, in a trap that the film has anyway or that the defect made."]}, {"charges": "0/−1", "above_valence_edge_in_hse06_ev": 4.16, "below_conduction_edge_in_hse06_ev": 0.08, "above_valence_edge_in_r2scan_ev": 3.1, "notes_on_hse06": ["Here a carrier lies mainly on the film's atoms beyond the defect's first neighbours at charge 0, in a trap that the film has anyway or that the defect made."]}, {"charges": "−1/−2", "above_valence_edge_in_hse06_ev": 3.72, "below_conduction_edge_in_hse06_ev": 0.52, "above_valence_edge_in_r2scan_ev": 3.17, "notes_on_hse06": ["Here a carrier lies mainly on the film's atoms beyond the defect's first neighbours at charge −2, in a trap that the film has anyway or that the defect made."]}, {"charges": "0/−2", "above_valence_edge_in_hse06_ev": 3.94, "below_conduction_edge_in_hse06_ev": 0.3, "above_valence_edge_in_r2scan_ev": 3.14, "notes_on_hse06": ["Here a carrier lies mainly on the film's atoms beyond the defect's first neighbours at charge 0 and −2, in a trap that the film has anyway or that the defect made."]}], "vertical_levels": [{"from_charge": "−1", "to_charge": "0", "above_valence_edge_in_hse06_ev": 3.69, "below_conduction_edge_in_hse06_ev": 0.55}], "states_in_hse06": [{"charge": "+1", "unpaired_electrons": 0, "lowest_of_the_charges_tried_at_fermi_levels": "below 3.79 eV", "formation_energy_in_r2scan_ev": -0.42, "correction_included_in_hse06_ev": 0.04, "bonds_of_the_added_W": "O at 1.74, O at 1.76, O at 1.94, O at 1.96, O at 1.98, O at 2.13 Å", "unpaired_electrons_tried_in_either_method": [0], "starts": {"HSE06": 1, "r²SCAN": 6}, "largest_force_ev_per_angstrom": 0.027, "relaxed_positions_of_atoms_that_moved_over_0.15_angstrom": {"Nb7": [10.48, 8.64, 4.04], "O51": [11.0, 7.25, 5.16], "O67": [8.76, 9.6, 1.66], "O69": [8.97, 7.82, 3.48], "O88": [6.85, 6.04, 3.07]}}, {"charge": "0", "unpaired_electrons": 1, "carriers": "some trapped elsewhere in the film", "lowest_of_the_charges_tried_at_fermi_levels": "above 3.79 eV and below 3.94 eV", "formation_energy_in_r2scan_ev": 2.57, "correction_included_in_hse06_ev": 0.01, "bonds_of_the_added_W": "O at 1.75, O at 1.78, O at 1.92, O at 1.95, O at 1.98, O at 2.11 Å", "atoms_with_most_spin": [{"atom": "Nb13", "spin": 0.69, "from_the_added_atom_angstrom": 3.7, "bonds": "O at 1.97, O at 2.00, O at 2.04, O at 2.07, O at 2.08, O at 2.09 Å"}], "unpaired_electrons_tried_in_either_method": [1], "starts": {"HSE06": 1, "r²SCAN": 6}, "largest_force_ev_per_angstrom": 0.046, "relaxed_positions_of_atoms_that_moved_over_0.15_angstrom": {"Nb16": [6.61, 2.42, 7.89], "O42": [7.68, 4.06, 8.65], "O44": [9.39, 8.71, 9.4], "O67": [8.78, 9.6, 1.64], "O78": [8.54, 6.32, 8.08], "O88": [6.79, 6.03, 3.1]}}, {"charge": "−1", "unpaired_electrons": 0, "carriers": "on or beside the defect", "formation_energy_in_r2scan_ev": 5.67, "correction_included_in_hse06_ev": 0.0, "bonds_of_the_added_W": "O at 1.74, O at 1.95, O at 1.96, O at 1.98, O at 2.04, O at 2.11 Å", "other_minima": [{"uncorrected_energy_over_this_in_hse06_ev": -0.26, "unpaired_electrons": 2, "carriers": "some trapped elsewhere in the film"}], "unpaired_electrons_tried_in_either_method": [0, 2], "starts": {"HSE06": 5, "r²SCAN": 13}, "largest_force_ev_per_angstrom": 0.043, "relaxed_positions_of_atoms_that_moved_over_0.15_angstrom": {"Nb7": [10.2, 8.61, 3.78], "O48": [1.15, 10.84, 4.92], "O51": [10.81, 7.33, 4.97], "O59": [10.04, 10.38, 4.33], "O67": [9.12, 9.66, 1.94]}}, {"charge": "−2", "unpaired_electrons": 3, "carriers": "some trapped elsewhere in the film", "lowest_of_the_charges_tried_at_fermi_levels": "above 3.94 eV", "formation_energy_in_r2scan_ev": 8.84, "correction_included_in_hse06_ev": 0.07, "bonds_of_the_added_W": "O at 1.74, O at 1.93, O at 1.97, O at 1.97, O at 2.05, O at 2.12 Å", "atoms_with_most_spin": [{"atom": "W105", "spin": 0.64}, {"atom": "Nb16", "spin": 0.61, "from_the_added_atom_angstrom": 6.4, "bonds": "O at 1.78, O at 2.02, O at 2.06, O at 2.07, O at 2.11, O at 2.40 Å"}, {"atom": "Nb8", "spin": 0.6, "from_the_added_atom_angstrom": 4.7, "bonds": "O at 1.92, O at 1.99, O at 2.08, O at 2.09, O at 2.14, O at 2.18, O at 2.26 Å"}, {"atom": "Nb14", "spin": 0.15, "from_the_added_atom_angstrom": 3.6, "bonds": "O at 1.82, O at 1.84, O at 1.96, O at 1.98, O at 2.27, O at 2.31 Å"}], "other_minima": [{"uncorrected_energy_over_this_in_hse06_ev": 0.0, "unpaired_electrons": 1}, {"uncorrected_energy_over_this_in_hse06_ev": 0.29, "unpaired_electrons": 1}], "unpaired_electrons_tried_in_either_method": [1, 3], "starts": {"HSE06": 4, "r²SCAN": 12}, "largest_force_ev_per_angstrom": 0.023, "relaxed_positions_of_atoms_that_moved_over_0.15_angstrom": {"O45": [6.54, 5.78, 10.24], "O59": [10.04, 10.36, 4.31], "O96": [9.06, 1.15, 2.96], "O101": [9.9, 0.46, 0.14]}}], "notes_on_the_results": {"warnings": ["A later check found that this learned potential's quench tends to leave Nb₂O₅ too open. We haven't tested how that affects the defects."]}}